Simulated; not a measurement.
{"material": "Y5Al3C4", "space_group": "P4/mbm (127)", "method": "Plane-wave PAW DFT in our DFT code, on a perfect, fully ordered crystal, which may really be disordered, or stable only at another pressure or temperature. The main method, r²SCAN, relaxed it at 0 K within its space group, and searched its primitive cell for a lower electronic or magnetic state. Its Fermi surface is in r²SCAN, PBEsol, LAK (the meta-GGA of Lebeda, Aschebrock and Kümmel), HSE06 and r²SCAN with spin–orbit coupling, all from that structure and any moments, with no further search. Spin–orbit coupling is left out unless it's named. The interpolated bands were cut into sheets at a row of energies, for a thermal mean at 295 K, and Chambers's formula was summed over the electrons' semiclassical orbits on them, without magnetic breakdown. Except in any section on phonons, the scattering isn't calculated. Every state is assumed to have either the same mean free path λ or the same relaxation time, whose size then cancels from the weak-field Hall coefficient. In r²SCAN with spin–orbit coupling the sheets are the program's coarser ones, since the run with the usual ones failed. The Hall tensors for assumed scattering in r²SCAN with spin–orbit coupling, at 295 K, and any bands' parts of them, come instead from further runs, in which our own code summed the weak-field limit of Chambers's formula over the sheets' triangles, with no orbits. Those sheets were cut at the usual accuracy, though in r²SCAN with spin–orbit coupling without the program's optional refinement.", "definitions": "The Hall tensor R is that of E = (R B) × J, and is negative for electrons. Its mean is a third of its trace. The Hall density is 1/|eR|, from that mean, and counts the carriers only for a single round pocket. ρλ is the resistivity times an equal path, and its mean is that of the mean conductivity. The Hall mobility is the size of the mean R over the mean resistivity, so in an anisotropic metal it mixes directions. It's left out where the anisotropy is extreme, or puts it above the mobility for every choice of axes. The ballistic conductance is per area of the named plane. x lies along a, y in the plane of a and b, and z at right angles to both.", "tests": "Our tests, as shares of a Hall tensor's largest component (or of 0.5e-10 m³/C, if that is more), for assumed scattering: in the main method, finer meshes and sheets moved about 4,000 metals' tensors at 0 K by a median 0.3%, about one in 100 by over 10%, and the worst by 56%. Our own sum over the triangles stands in for the orbits where the usual sheets failed, where ρλ differs over tenfold between directions, or where the tensors at 0 and 295 K lie very far apart. In PBEsol, VASP with BoltzTraP2 repeated 131 cells of up to 8 atoms within a median 2.5% for equal paths and 5% for equal times, though a tenth were over about 20% off, and the worst 73%. The finer settings moved the mean transverse magnetoresistance at 100 T nm by a median 0.3% of itself and up to 20%, where it's over 0.001%. HSE06's k-mesh is twice as coarse as the others', and neither it nor the phonons' meshes were tested.", "lab_check": "Our Hall coefficients missed their lab check, which was fixed beforehand for equal paths. In 15 nonmagnetic compounds at room temperature, two of them silicides and none an aluminide, the main method's differed from the measured ones by a median 59%, with one sign wrong, and 5 of 14 elements' signs were wrong too. For equal times the compounds' differed by 57%, with no sign wrong. With the phonons' own scattering they differed by 39%, with no sign wrong, in the 14 that gave a value. Most of the measurements are of films or were read off figures, and three doubtful ones were left out. Other studies of three of our worst misses, which we looked for only afterwards, differ from those used by up to tenfold and lie nearer to ours, so these figures may overstate our errors up to twofold.", "doubts": ["Some of these results are doubtful; see the notes after them."], "with_the_phonons'_scattering": "Its phonons weren't calculated, so its stability is unchecked too.", "Hall_coefficient_at_295_K_for_assumed_scattering_1e-10_m3_C": {"r²SCAN": {"equal_mean_free_paths": {"field along a": -4.99, "field along c": -12.4, "mean": -7.47}, "equal_relaxation_times": {"field along a": -6.75, "field along c": -17.0, "mean": -10.2}}, "PBEsol": {"equal_mean_free_paths": {"field along a": -0.658, "field along c": -10.6, "mean": -3.97}, "equal_relaxation_times": {"field along a": -2.68, "field along c": -10.7, "mean": -5.37}}, "LAK": {"equal_mean_free_paths": {"field along a": -4.32, "field along c": -14.6, "mean": -7.75}, "equal_relaxation_times": {"field along a": -5.89, "field along c": -19.2, "mean": -10.3}}, "HSE06": {"equal_mean_free_paths": {"field along a": -4.15, "field along c": -14.5, "mean": -7.61}, "equal_relaxation_times": {"field along a": -5.63, "field along c": -19.1, "mean": -10.1}}, "r²SCAN with spin–orbit coupling": {"equal_mean_free_paths": {"field along a": -5.18, "field along c": -12.3, "mean": -7.55}, "equal_relaxation_times": {"field along a": -6.97, "field along c": -17.1, "mean": -10.3}}}, "its_mean_for_equal_paths": {"sign": "All 5 methods with a value have it negative, though they share that assumption.", "range_across_methods_1e-10_m3_C": 3.78, "as_percent_of_their_mean_size": 55.0}, "from_that_mean": {"r²SCAN": {"sign": "as of electrons", "Hall_density_1e22_per_cm3": 0.835, "Hall_density_per_atom": 0.145, "Hall_mobility_for_each_nm_of_path_cm2_V_s": 2.34}, "PBEsol": {"sign": "as of electrons", "Hall_density_1e22_per_cm3": 1.57, "Hall_density_per_atom": 0.274, "Hall_mobility_for_each_nm_of_path_cm2_V_s": 1.31}, "LAK": {"sign": "as of electrons", "Hall_density_1e22_per_cm3": 0.805, "Hall_density_per_atom": 0.14, "Hall_mobility_for_each_nm_of_path_cm2_V_s": 2.35}, "HSE06": {"sign": "as of electrons", "Hall_density_1e22_per_cm3": 0.821, "Hall_density_per_atom": 0.143, "Hall_mobility_for_each_nm_of_path_cm2_V_s": 2.33}, "r²SCAN with spin–orbit coupling": {"sign": "as of electrons", "Hall_density_1e22_per_cm3": 0.827, "Hall_density_per_atom": 0.144, "Hall_mobility_for_each_nm_of_path_cm2_V_s": 2.35}}, "by_band_in_r²SCAN_for_equal_paths": {"about": "The bands near the Fermi level, upwards in energy, but for those with next to no part. Two that a screw axis sticks together on a face of the zone count as one.", "bands": [{"percent_of_the_conductivity": 50.8, "part_of_the_mean_Hall_coefficient_1e-10_m3_C": 3.36}, {"percent_of_the_conductivity": 49.2, "part_of_the_mean_Hall_coefficient_1e-10_m3_C": -10.8}]}, "magnetoresistance": {"about": "The rise of the resistivity in a field, in % and to no finer than 0.001, for equal paths. It depends only on the field times the path. A mean is over fields and currents along x, y and z. These values have no lab check.", "transverse_mean": {"r²SCAN": {"100 T nm": 1.4, "1000 T nm": 39.0}, "PBEsol": {"100 T nm": 1.6, "1000 T nm": 47.0}, "LAK": {"100 T nm": 1.2, "1000 T nm": 34.0}, "HSE06": {"100 T nm": 1.3, "1000 T nm": 34.0}, "r²SCAN with spin–orbit coupling": {"100 T nm": 2.4, "1000 T nm": 45.0}}, "longitudinal_mean": {"r²SCAN": {"100 T nm": 0.41, "1000 T nm": 8.0}, "PBEsol": {"100 T nm": 0.53, "1000 T nm": 10.0}, "LAK": {"100 T nm": 0.35, "1000 T nm": 7.6}, "HSE06": {"100 T nm": 0.36, "1000 T nm": 7.2}, "r²SCAN with spin–orbit coupling": {"100 T nm": 0.41, "1000 T nm": 6.4}}, "in_r²SCAN_at_100_T_nm": {"field along x": {"current along x": 0.53, "current along y": 2.4, "current along z": 0.88}, "field along y": {"current along x": 2.4, "current along y": 0.53, "current along z": 0.88}, "field along z": {"current along x": 1.0, "current along y": 1.0, "current along z": 0.16}}}, "Fermi_surface": {"r²SCAN": {"rho_lambda_1e-16_ohm_m2": {"along a": 38.5, "along c": 23.9, "mean": 32.0}, "mean_speed_1e5_m_s": 3.27, "ballistic_conductance_1e15_S_m2": {"(001)": 0.275, "(100)": 0.192, "(110)": 0.203, "(101)": 0.271, "(111)": 0.267}}, "PBEsol": {"rho_lambda_1e-16_ohm_m2": {"along a": 39.4, "along c": 20.8, "mean": 30.3}, "mean_speed_1e5_m_s": 2.99, "ballistic_conductance_1e15_S_m2": {"(001)": 0.309, "(100)": 0.196, "(110)": 0.207, "(101)": 0.303, "(111)": 0.296}}, "LAK": {"rho_lambda_1e-16_ohm_m2": {"along a": 38.1, "along c": 26.1, "mean": 33.1}, "mean_speed_1e5_m_s": 3.43, "ballistic_conductance_1e15_S_m2": {"(001)": 0.254, "(100)": 0.189, "(110)": 0.2, "(101)": 0.252, "(111)": 0.25}}, "HSE06": {"rho_lambda_1e-16_ohm_m2": {"along a": 37.1, "along c": 26.3, "mean": 32.6}, "mean_speed_1e5_m_s": 3.73, "ballistic_conductance_1e15_S_m2": {"(001)": 0.255, "(100)": 0.194, "(110)": 0.205, "(101)": 0.253, "(111)": 0.251}}, "r²SCAN with spin–orbit coupling": {"rho_lambda_1e-16_ohm_m2": {"along a": 38.9, "along c": 23.8, "mean": 32.1}, "mean_speed_1e5_m_s": 3.25, "ballistic_conductance_1e15_S_m2": {"(001)": 0.275, "(100)": 0.19, "(110)": 0.201, "(101)": 0.271, "(111)": 0.267}}}, "at_0_K": {"Hall_coefficient_1e-10_m3_C": {"r²SCAN": {"equal_mean_free_paths": {"field along a": -6.25, "field along c": -11.5, "mean": -7.99}, "equal_relaxation_times": {"field along a": -6.95, "field along c": -17.4, "mean": -10.4}}}, "largest_change_of_a_component_with_finer_meshes_and_sheets_in_r²SCAN": {"equal_mean_free_paths": {"1e-10_m3_C": 0.042, "percent_of_the_largest_component": 0.4}, "equal_relaxation_times": {"1e-10_m3_C": 0.057, "percent_of_the_largest_component": 0.3}}}, "copper_calculated_likewise": {"Hall_coefficient_at_295_K_1e-10_m3_C": {"with_the_phonons'_scattering": {"r²SCAN": -0.399, "PBEsol": -0.389, "RPBE": -0.477}, "equal_mean_free_paths": {"r²SCAN": -0.357, "PBEsol": -0.358, "LAK": -0.35, "HSE06": -0.375}, "equal_relaxation_times": {"r²SCAN": -0.452, "PBEsol": -0.453, "LAK": -0.444, "HSE06": -0.472}}, "transverse_magnetoresistance_at_100_T_nm_percent": {"r²SCAN": 0.027, "PBEsol": 0.027, "LAK": 0.027, "HSE06": 0.028}}, "structure_in_r²SCAN": {"conventional_cell": {"lengths_A": [10.9082, 10.9082, 3.5124], "angles_deg": [90.0, 90.0, 90.0]}, "primitive_vectors_A": [[10.9082, 0.0, 0.0], [0.0, 10.9082, 0.0], [0.0, 0.0, 3.5124]], "fractional_sites": [["Y", 0.0, 0.5, 0.5], ["Y", 0.5, 0.0, 0.5], ["Y", 0.0504, 0.2294, 0.0], ["Y", 0.9496, 0.7706, 0.0], ["Y", 0.7706, 0.0504, 0.0], ["Y", 0.2294, 0.9496, 0.0], ["Y", 0.4496, 0.7294, 0.0], ["Y", 0.5504, 0.2706, 0.0], ["Y", 0.7294, 0.5504, 0.0], ["Y", 0.2706, 0.4496, 0.0], ["Al", 0.0, 0.0, 0.5], ["Al", 0.5, 0.5, 0.5], ["Al", 0.2042, 0.7042, 0.5], ["Al", 0.7958, 0.2958, 0.5], ["Al", 0.2958, 0.2042, 0.5], ["Al", 0.7042, 0.7958, 0.5], ["C", 0.1328, 0.6328, 0.0], ["C", 0.8672, 0.3672, 0.0], ["C", 0.3672, 0.1328, 0.0], ["C", 0.6328, 0.8672, 0.0], ["C", 0.3377, 0.8377, 0.5], ["C", 0.6623, 0.1623, 0.5], ["C", 0.1623, 0.3377, 0.5], ["C", 0.8377, 0.6623, 0.5]]}, "notes_on_the_results": {"doubts": ["In HSE06 the program warned of a possible lower state, with a gap or unpaired spins, though true metals can get that warning too. None was searched for."]}, "run_times": ["r²SCAN relaxation of the crystal, with a search for lower electronic states, in our DFT code (24 atoms): 195 s on 32 vCPUs (Intel Xeon).", "r²SCAN Fermi sheets at 295 K, with their orbits in a magnetic field, in our DFT code (24 atoms): 120 s on 16 vCPUs (Intel Xeon).", "r²SCAN Fermi sheets at 0 K, with their orbits in a magnetic field, in our DFT code, 2 runs (24 atoms): 29 to 263 s each on 16 vCPUs (AMD EPYC, Intel Xeon).", "PBEsol Fermi sheets at 295 K, with their orbits in a magnetic field, in our DFT code (24 atoms): 181 s on 16 vCPUs (Intel Xeon).", "LAK Fermi sheets at 295 K, with their orbits in a magnetic field, in our DFT code (24 atoms): 68 s on 16 vCPUs (AMD EPYC).", "HSE06 Fermi sheets at 295 K, with their orbits in a magnetic field, in our DFT code (24 atoms): 441 s on 16 vCPUs (Intel Xeon).", "r²SCAN with spin–orbit coupling Fermi sheets at 295 K, with their orbits in a magnetic field, in our DFT code, in which at least one calculation stopped for want of memory: 331 s on 16 vCPUs (Intel Xeon).", "r²SCAN with spin–orbit coupling Fermi sheets at 295 K, with their orbits in a magnetic field, in our DFT code (24 atoms): 144 s on 16 vCPUs (Intel Xeon).", "r²SCAN with spin–orbit coupling Fermi sheets at 295 K, for the sum over their triangles, in our DFT code (24 atoms): 370 s on 16 vCPUs (Intel Xeon)."]}